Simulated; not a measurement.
{"formula": "BaAg2SiO4", "space_group": "I-42m", "property": "band gap under pressure", "method": {"name": "r²SCAN, from cells of slightly less and more volume with the shape and atoms relaxed, at 0 K", "program": "dft", "known_error": "In our tests of r²SCAN on nine mostly stiff crystals without moments, the gap's dE/d ln V was on average 1.0 eV from the measured one and its dE/dP 7 meV per GPa, though a soft crystal's error per GPa can be many times that."}, "notes": ["The remaining notes are on the crystal's structure and ground state.", "r²SCAN puts Cu's and Ag's filled d levels too high, so such a compound's gap is typically 0.8 to 1.5 eV too narrow, and can close."], "caution": "Some of these results are doubtful; see the notes after them.", "structure": {"cell": {"a": 5.828, "c": 6.917}, "sites": [["Ag", "4d", 0, 0.5, 0.25], ["Ba", "2a", 0, 0, 0], ["Si", "2b", 0, 0, 0.5], ["O", "8i", 0.1639, 0.1639, 0.3643]], "relaxed_in": "r²SCAN", "starting_structure": "a calculated one from the Open Quantum Materials Database"}, "values": {"gap_slope_with_pressure_meV_per_GPa": 10.8, "gap_slope_with_log_volume_eV": -1.04, "least_direct_gap_slope_with_log_volume_eV": -1.89, "hydrostatic_bulk_modulus_GPa": 96.4}, "ground_state": {"method": "r²SCAN", "program": "dft", "energy_above_hull_meV_per_atom": 65, "band_gap_eV": 1.07, "magnetic_order": "none"}, "notes_on_the_results": {"notes": ["With 2% less and more volume (steps of 0.02 in ln V), and the shape and atoms relaxed, the pressure changes by +2.02 and −1.84 GPa, which is a bulk modulus of 96.4 GPa. Each 1% of volume changes a by 0.26% and c by 0.48%.", "The r²SCAN gap changes by +21 meV when squeezed and by −20 meV when stretched, so dE/d ln V is −1.04 eV and dE/dP is 10.8 meV per GPa.", "The least direct gap changes by +39 meV when squeezed and by −37 meV when stretched, so its dE/d ln V is −1.89 eV and its dE/dP is 19.6 meV per GPa.", "Its elastic constants didn't settle whether the structure is mechanically stable, and these results are for it with its symmetry kept."]}, "run_times": {"this_property": ["r²SCAN relaxation in a fixed cell, 7 runs (8 atoms, 7×7×7 k-mesh): from 15 s (1 step) to 44 s (4 steps) on 4 vCPUs (Intel Xeon), summing to 3.2 min.", "r²SCAN single point with band energies, 3 runs (8 atoms, 72 k-points, bands at 38 k-points): 13 to 14 s each on 4 vCPUs (Intel Xeon), summing to 40 s.", "Together these used 16 vCPU-minutes."]}}